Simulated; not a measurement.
{"formula": "Sc2CrAl3", "space_group": "R-3m", "property": "altermagnetism and spin splitting", "method": {"name": "r²SCAN", "program": "dft", "known_error": "Its classing of a given order agreed with a second analysis for all 137 antiferromagnets in our tests, so it is as sure as the calculated order and structure."}, "notes": ["In the calculated order, spins are opposed in all of the Cr–Cr pairs at 5.29 Å and in none at 5.40 Å. The real crystal's pattern can be another.", "The remaining notes are on the crystal's structure and ground state.", "r²SCAN can give a metal moments that are too large, or that the real one lacks, and can choose the wrong order."], "structure": {"cell": {"a": 5.397, "c": 12.809}, "sites": [["Sc", "6c", 0, 0, 0.374], ["Cr", "3a", 0, 0, 0], ["Al", "9d", 0.5, 0, 0.5]], "relaxed_in": "r²SCAN", "starting_structure": "a calculated one from the Alexandria database"}, "values": {"is_altermagnet": false, "largest_spin_moment_within_a_sphere_μB": 3.18}, "ground_state": {"method": "r²SCAN", "program": "dft", "energy_above_hull_meV_per_atom": 0, "magnetic_order": "antiferromagnetic"}, "notes_on_the_results": {"notes": ["It isn't an altermagnet, since a translation takes one spin's atoms to the other's, which makes the two spins' bands the same at every k-point. None of the orders that were searched is one."]}}